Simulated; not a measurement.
{"formula": "FeSb2O4", "space_group": "P4_2/mbc", "property": "the phonon spectrum, its stability, and the vibrational entropy and zero-point energy", "method": {"name": "harmonic phonons, starting from the crystal as relaxed in r²SCAN+U (U = 2.5 eV on Fe)", "program": "dft", "settings": {"functional": "r2SCAN+U"}, "run_in": "r²SCAN+U", "as_run": ["The LO–TO splitting is from Born charges and ε∞ found by perturbation theory with PBEsol+U, on the crystal as relaxed in that, with a U of 3.5 eV on Fe."], "by_quantity": ["highest phonon at Γ without LO–TO splitting: r²SCAN+U, harmonic"], "in_general": "Force constants come from frozen waves, after relaxing the crystal again if the functional is another, and the LO–TO splitting from Born charges. Anharmonicity is left out, so a structure that heat keeps stable can have imaginary modes. Soft modes depend strongly on the cell, and therefore on the functional. Nine in ten simple crystals' entropies lie within 6% of measured ones (76 tests; CRC Handbook; Robie and Hemingway, 1995). The DFT code gives the forces and Born charges. Our own scripts find the force constants and frequencies at the calculated wavevectors. phonopy interpolates between them, and the scripts sum over its modes."}, "notes": ["Dispersion: every mode's frequency in cm⁻¹ along three lines from Γ, in the reciprocal axes of the conventional cell, up to the wave that doubles the primitive cell. A point with * is interpolated. At ζ = 0 the modes have the field of a long wave along that line."], "caution": "Some of these results are doubtful; see the notes after them.", "values": {"has_no_imaginary_phonon_by_r²SCAN+U": false, "lowest_optical_phonon_at_Γ_(negative_if_imaginary)_by_r²SCAN+U_in_cm⁻¹": -78, "highest_phonon_at_Γ_without_the_LO_shift_by_r²SCAN+U_in_cm⁻¹": 731, "lowest_phonon_among_the_waves_that_double_the_cell_(negative_if_imaginary)_by_r²SCAN+U_in_cm⁻¹": -72, "most_imaginary_phonon_(negative_or_0_if_there_is_none)_by_r²SCAN+U_in_cm⁻¹": -78, "top_of_the_phonon_spectrum_by_r²SCAN+U_in_cm⁻¹": 731, "mean_phonon_frequency_by_r²SCAN+U_in_cm⁻¹": null, "ratio_of_the_lowest_phonon_gap's_upper_edge_to_its_lower_(1_if_there_is_no_gap)_by_r²SCAN+U": null, "zero-point_energy_by_r²SCAN+U_in_meV_per_atom": null, "vibrational_entropy_at_298_K_by_r²SCAN+U_in_J/(K·mol_of_atoms)": null, "harmonic_heat_capacity_at_298_K_by_r²SCAN+U_in_J/(K·mol_of_atoms)": null}, "structure": {"cell": {"a": 8.694, "c": 5.916}, "sites": [["Fe", "4d", 0, 0.5, 0.25], ["Sb", "8h", 0.1661, 0.1768, 0], ["O", "8g", 0.1793, 0.6793, 0.25], ["O", "8h", 0.1398, 0.3987, 0]], "relaxed_in": "r²SCAN+U (U = 2.5 eV on Fe)", "starting_structure": "a measured one from the Crystallography Open Database"}, "notes_on_the_results": {"notes": ["Harmonic phonons with r²SCAN+U, by frozen waves at 6 distinct wavevectors, interpolated by phonopy from a superlattice that is at least 11 Å across. The LO–TO splitting is from Born charges and ε∞ found by perturbation theory with PBEsol+U, on the crystal as relaxed in that, with a U of 3.5 eV on Fe.", "Stability: there are imaginary modes at 3 of the 6 wavevectors that were calculated. The lowest mode is 78i cm⁻¹ at Γ. It has 93% of its kinetic energy on O. O moves furthest. So the crystal would distort at 0 K, unless zero-point motion prevents it. Heat can make such a structure stable, which harmonic phonons can't show.", "At Γ the optical modes are at 78i (×2), 49 (×2), 52, 57, 75, 79 (×2), 84 (×2), 88, 91, 105, 111, 121, 122, 133 (×2), 135 (×2), 142, 143 (×2), 161, 170, 174, 181 (×2), 182, 187, 195, 199 (×2), 211, 222 (×2), 233 (×2), 248 (×2), 249, 283, 304, 309, 311, 318 (×2), 344, 344 (×2), 356, 378, 384, 404 (×2), 434, 463 (×2), 465, 467 (×2), 476, 505, 520, 561 (×2), 563 (×2), 564, 565, 594, 616, 625 (×2), 665, 689, 695 (×2), 706 and 731 cm⁻¹. That is without the field of a longitudinal wave, which raises no mode above the highest. No mode elsewhere is higher.", "On the zone's boundary, where a wave doubles the cell, the lowest mode at each point is 72i cm⁻¹ at M, 71i cm⁻¹ at X, 31 cm⁻¹ at Z, 48 cm⁻¹ at R and 49 cm⁻¹ at A.", "The following don't count as values, since they need every mode to be real. With every imaginary mode, which is 0.9% of all, taken as a real one of the same size, the sums over the zone give a mean frequency of 304 cm⁻¹, a zero-point energy of 56.5 meV per atom, and at 298 K an entropy of 25.5 and a heat capacity of 20.1 J/(K·mol of atoms). The lowest gap in the spectrum runs from 434 to 459 cm⁻¹.", "Along (ζ, 0, 0), ζ = 0: 78i (×2), 0 (×3), 49 (×2), 52, 57, 75, 79, 82, 84, 87, 88, 91, 105, 111, 121, 122, 133 (×2), 135, 135, 142, 143 (×2), 161, 170, 174, 181 (×2), 182, 187, 195, 199 (×2), 211, 222, 222, 233 (×2), 248, 249, 249, 283, 304, 309, 311, 318, 330, 344, 344, 355, 356, 378, 384, 404 (×2), 434, 463, 465, 467 (×2), 476, 503, 505, 520, 561 (×2), 563, 563, 564, 565, 594, 616, 625, 665, 668, 689, 695, 706, 708, 731; ζ = 1/4*: 74i, 74i, 19, 26, 32, 46, 51, 52, 55, 64, 76, 78, 85, 87, 90, 93, 100, 113, 120, 121, 135, 135, 137, 138, 138, 141, 143, 164, 165, 173, 173, 178, 183, 187, 189, 207, 209, 209, 217, 221, 232, 232, 248, 249, 257, 278, 309, 310, 311, 321, 329, 338, 345, 356, 361, 379, 381, 399, 409, 433, 460, 465, 466, 467, 486, 503, 507, 519, 561 (×2), 563, 563, 564, 565, 597, 612, 629, 652, 681, 690, 694, 704, 713, 729; ζ = 1/2: 71i (×2), 36 (×2), 45 (×2), 53 (×2), 60 (×2), 63 (×2), 86 (×2), 92 (×2), 106 (×2), 119 (×2), 135 (×2), 137 (×2), 143 (×2), 151 (×2), 168 (×2), 169 (×2), 185 (×2), 199 (×2), 214 (×2), 218 (×2), 230 (×2), 249 (×2), 268 (×2), 310 (×2), 321 (×2), 328 (×2), 351 (×2), 370 (×2), 389 (×2), 422 (×2), 461 (×2), 468 (×2), 496 (×2), 514 (×2), 561 (×2), 563 (×2), 564 (×2), 603 (×2), 639 (×2), 690 (×2), 697 (×2), 723 (×2).", "Along (ζ, ζ, 0), ζ = 0: as above; ζ = 1/4*: 75i, 71i, 10, 26, 45, 50, 50, 50, 54, 58, 63, 78, 90, 91, 91, 96, 99, 115, 115, 119, 130, 131, 138, 141, 144, 146, 148, 162, 164, 165, 175, 178, 183, 188, 189, 202, 208, 212, 214, 217, 230, 234, 246, 248, 262, 275, 309, 310, 314, 326, 328, 341, 346, 354, 355, 374, 384, 403, 404, 428, 459, 467, 469, 470, 489, 501, 508, 518, 561, 561, 562, 562, 564, 564, 598, 607, 636, 650, 686, 691, 697, 701, 712, 726; ζ = 1/2: 72i (×2), 20 (×2), 38 (×2), 48 (×2), 51 (×2), 71 (×2), 95 (×2), 99 (×2), 105 (×2), 116 (×2), 123 (×2), 143 (×2), 157 (×2), 161 (×2), 164 (×2), 165 (×2), 188 (×2), 197 (×2), 203 (×2), 204 (×2), 235 (×2), 246 (×2), 270 (×2), 310 (×2), 329 (×2), 338 (×2), 340 (×2), 361 (×2), 402 (×2), 405 (×2), 466 (×2), 475 (×2), 495 (×2), 513 (×2), 561 (×2), 561 (×2), 564 (×2), 602 (×2), 647 (×2), 695 (×2), 698 (×2), 715 (×2).", "Along (0, 0, ζ), ζ = 0: 78i (×2), 0 (×3), 49 (×2), 52, 57, 75, 79 (×2), 84 (×2), 88, 102, 105, 111, 121, 122, 133 (×2), 135 (×2), 142, 143 (×2), 161, 173, 174, 181 (×2), 182, 187, 195, 199 (×2), 211, 222 (×2), 233 (×2), 248 (×2), 249, 283, 304, 311, 318 (×2), 344, 344 (×2), 351, 356, 378, 384, 404 (×2), 434, 463 (×2), 465, 467 (×2), 476, 505, 520, 561 (×2), 563 (×2), 564, 594, 616, 625 (×2), 665, 677, 689, 695 (×2), 706, 731; ζ = 1/4*: 12 (×2), 49 (×2), 56, 59, 61 (×2), 70, 76 (×2), 78, 84, 98 (×2), 106, 109, 116 (×2), 118, 119, 128 (×2), 135, 155 (×2), 156, 169, 169, 176, 184, 188 (×2), 188, 193, 214, 215 (×2), 227 (×2), 232 (×2), 238, 254 (×2), 267, 309, 320 (×2), 326, 337, 343 (×2), 360, 371, 372, 381, 388 (×2), 430, 464 (×2), 465, 469 (×2), 471, 504, 514, 559 (×2), 576 (×2), 581, 601, 625, 634 (×2), 658, 684, 690 (×2), 692, 704, 722; ζ = 1/2: 31 (×2), 60 (×2), 64 (×2), 66 (×2), 75 (×2), 80 (×2), 83 (×2), 95 (×2), 102 (×2), 113 (×2), 138 (×2), 144 (×2), 155 (×2), 182 (×2), 185 (×2), 191 (×2), 197 (×2), 209 (×2), 214 (×2), 221 (×2), 226 (×2), 235 (×2), 305 (×2), 316 (×2), 322 (×2), 344 (×2), 355 (×2), 357 (×2), 370 (×2), 408 (×2), 463 (×2), 466 (×2), 472 (×2), 506 (×2), 562 (×2), 579 (×2), 602 (×2), 642 (×2), 652 (×2), 680 (×2), 692 (×2), 707 (×2)."], "on_the_method": {"caveats": ["Stability: there are imaginary modes at 3 of the 6 wavevectors that were calculated.", "The following don't count as values, since they need every mode to be real. With every imaginary mode, which is 0.9% of all, taken as a real one of the same size, the sums over the zone give a mean frequency of 304 cm⁻¹, a zero-point energy of 56.5 meV per atom, and at 298 K an entropy of 25.5 and a heat capacity of 20.1 J/(K·mol of atoms)."]}}, "run_times": {"this_calculation": ["r²SCAN+U single point, 58 runs (spin-polarised): from 77 s (28 atoms, 64 k-points) to 12 min (56 atoms, 32 k-points) on 16 vCPUs, summing to 4.7 h.", "PBEsol+U single point, 3 runs (28 atoms, spin-polarised): from 20 s (24 k-points) to 62 s (90 k-points) on 4 vCPUs, summing to 1.7 min.", "PBEsol+U search for the lowest filling of the orbitals (28 atoms, 8 k-points, spin-polarised, light settings): 49 s on 4 vCPUs (AMD EPYC).", "PBEsol+U relaxation (28 atoms, 24 k-points, spin-polarised, 6 steps): 26 s on 16 vCPUs (Intel Xeon).", "PBEsol+U single point with band energies, 2 runs (28 atoms, 90 k-points, spin-polarised): 27 s (bands at 5 k-points) and 50 s (bands at 58 k-points) on 16 vCPUs.", "PBEsol+U DFPT permittivity and Born charges with their ground state (28 atoms, 54 k-points, 96-point k-mesh for the field's response in a reduced basis, spin-polarised): 6.6 min on 16 vCPUs (AMD EPYC).", "phonopy, phonon spectrum and thermal properties from given force constants (28 atoms): 8 s on 4 vCPUs (Intel Xeon).", "phonopy, phonon dispersion from given force constants (28 atoms): 2 s on 4 vCPUs (Intel Xeon).", "Together these used 77 vCPU-hours."]}}